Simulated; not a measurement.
{"formula": "Ca2MgAg4Zn3", "space_group": "P-4m2", "property": "Bader charges", "method": {"name": "r²SCAN, with Bader's analysis of the density", "program": "our DFT code", "known_error": "In our tests on over 100 crystals, our DFT code's and VASP's mean charges of an element differed by 0.01 e in the median, and by about 0.3 e at most, in perchlorates, where our DFT code's match a calculation with all the electrons."}, "notes": ["Sites are numbered by element in the order of the structure's list, and are given only where an element's atoms differ by 0.05 e or more.", "A Bader charge is not an oxidation state: in a salt it's usually smaller, and in an alloy it also counts how the atoms share the space.", "Our own script averages the atoms' charges, and gives any maximum of the density on a bond between two like atoms of a non-metal or metalloid to those atoms.", "Electrons between the atoms, as in an electride, count as an atom's unless the density has a maximum there."], "structure": {"cell": {"a": 4.232, "c": 11.619}, "sites": [["Ca", "2g", 0, 0.5, 0.2597], ["Mg", "1a", 0, 0, 0], ["Ag", "1c", 0.5, 0.5, 0.5], ["Ag", "1d", 0, 0, 0.5], ["Ag", "2g", 0, 0.5, 0.8525], ["Zn", "1b", 0.5, 0.5, 0], ["Zn", "2g", 0, 0.5, 0.6333]], "relaxed_in": "r²SCAN", "starting_structure": "a calculated one from the Alexandria database"}, "values": {"mean_charges_e": {"Ca": 1.43, "Mg": 1.45, "Ag": -0.91, "Zn": -0.22}, "charges_of_unlike_sites_e": {"Ag1": -0.48, "Ag2": -0.47, "Ag3": -1.34, "Zn1": -0.34, "Zn2": -0.16}, "mean_basin_volumes_Å3": {"Ca": 15.2, "Mg": 7.7, "Ag": 27.3, "Zn": 20.2}}, "ground_state": {"method": "r²SCAN", "program": "our DFT code", "energy_above_hull_meV_per_atom": 53, "magnetic_order": "none"}, "run_times": {"this_property": ["Our DFT code, r²SCAN single point with Bader charges (10 atoms, 432 k-points): 97 s on 4 vCPUs (Intel Xeon)."]}}